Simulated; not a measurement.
{"material": "amorphous Nb₀.₇Er₀.₃O₂.₂ on 4H-SiC", "family": "amorphous insulators on GaN and silicon carbide", "design": {"channel": "4H-SiC", "host": "Nb", "guest": "Er", "share": 0.3, "nitrogen": 0}, "what": "one periodic stack of amorphous Nb₀.₇Er₀.₃O₂.₂ and 4H-SiC(0001), with two interfaces", "formula": "Er9Nb21C120H24O78Si120", "method": "Quenched from the melt with the learned potential PET-MAD, and partly relaxed in r²SCAN (our DFT code) with the channel's inner planes held. The barriers use this stack's line-up, HSE06 edges for the channel, and dielectric-dependent PBE0 edges for the vibrating glass. The channel is two mirrored halves, whose backs are capped with hydrogen and face each other across a gap.", "check_against_measurements": {"summary": "Barriers for holes were compared with 18 photoemission values from three groups, mostly of simple oxides on GaN. A change of insulator within one group's values was 0.63 eV off, against 1.03 eV for predicting no change, but among the metal oxides alone it was hardly better than predicting no change. Barriers for electrons failed the same check (1.6 eV off, no better than no change), and oxynitrides, the interface's own dipole and the other properties are unchecked.", "properties": {"barrier for holes": {"bar": "missed, with an error in a change of 0.63 eV, where 0.5 was allowed and predicting no change gives 1.03", "least_change_taken_as_resolved": "0.65 eV"}}, "failed": {"barrier for electrons": "an error in a change of 1.63 eV, against a bar of 0.50 and 1.60 for predicting no change"}}, "known_limit": "Against 12 measured cases on GaN and SiC, ten of this method's conduction edges were within about 0.8 eV, as often high as low. MgO's was about 3 eV too low, and that of an oxide of Al and Ti 1.5 eV too high. So a change in the barrier for electrons between insulators was no better than predicting none. Where our DFT code holds a lanthanide's 4f shell in the core, it uses pslibrary's PAW files with an added f projector. That projector was set by agreement with VASP, so a repeat in VASP isn't wholly independent.", "caveats": ["The learned potential treated Er as Y. DFT has Er with its 4f shell in the core, so the edges leave out any 4f levels.", "By our own rule, a cell is partly crystallised if its cations' strongest Bragg peak is over half a perfect crystal's. Glassy ones have 0.15 to 0.4 of it, and some lie between.", "The hybrid's gaps of these glasses can miss those of real films by about 2 eV either way. Silica's is 9.9 eV against a measured 8.9 (Afanas'ev and Stesmans, 2000), and MgO's barriers on GaN are 2.3 eV for holes and 0.1 for electrons, against a measured 1.2 and 2.8 (Supardan and colleagues, 2019)."], "quench_ps": 14.1, "partly_crystallised": false, "strongest_bragg_peak_of_the_cations": 0.274, "barriers_ev": {"electrons": -0.62, "holes": 2.664}, "r2scan_gap_at_one_k_point_ev": 1.267, "largest_force_left_ev_angstrom": 0.088, "structure_from_learned_potential": {"lattice_angstrom": [[9.228, 5.328, 0.0], [-9.228, 5.328, 0.0], [0.0, 0.0, 46.854]], "sites_fractional": [["Si", 0.0064, 0.5028, 0.5865], ["Si", 0.1693, 0.8314, 0.5857], ["Si", 0.0033, 0.0013, 0.5848], ["Si", 0.1646, 0.3304, 0.5852], ["Si", 0.3332, 0.6681, 0.5835], ["Si", 0.3357, 0.1735, 0.5862], ["Si", 0.503, 0.502, 0.5839], ["Si", 0.6678, 0.8364, 0.585], ["Si", 0.5027, 0.0041, 0.5859], ["Si", 0.6659, 0.3364, 0.5857], ["Si", 0.8387, 0.672, 0.5861], ["Si", 0.8305, 0.1694, 0.5863], ["C", 0.1671, 0.6674, 0.5705], ["C", 0.3345, 0.0033, 0.5733], ["C", 0.1685, 0.1674, 0.5713], ["C", 0.3332, 0.4992, 0.5719], ["C", 0.501, 0.8368, 0.5715], ["C", 0.5011, 0.3348, 0.571], ["C", 0.6704, 0.6696, 0.5717], ["C", 0.8363, 0.0043, 0.5724], ["C", 0.6667, 0.17, 0.5716], ["C", 0.8365, 0.5023, 0.5734], ["C", 0.0039, 0.8355, 0.5716], ["C", 0.9996, 0.3338, 0.5724], ["Si", 0.1662, 0.6667, 0.531], ["Si", 0.3334, 0.0007, 0.532], ["Si", 0.1671, 0.1666, 0.5313], ["Si", 0.3329, 0.4994, 0.5313], ["Si", 0.5002, 0.8344, 0.5313], ["Si", 0.5, 0.333, 0.5311], ["Si", 0.6677, 0.6672, 0.5314], ["Si", 0.834, 0.0012, 0.5317], ["Si", 0.6666, 0.1672, 0.5315], ["Si", 0.834, 0.5004, 0.5321], ["Si", 0.0006, 0.8335, 0.5315], ["Si", 0.9996, 0.3333, 0.5318], ["C", 0.1667, 0.5, 0.5178], ["C", 0.3333, 0.8333, 0.5178], ["C", 0.1667, 1.0, 0.5178], ["C", 0.3333, 0.3333, 0.5178], ["C", 0.5, 0.6667, 0.5178], ["C", 0.5, 0.1667, 0.5178], ["C", 0.6667, 0.5, 0.5178], ["C", 0.8333, 0.8333, 0.5178], ["C", 0.6667, 1.0, 0.5178], ["C", 0.8333, 0.3333, 0.5178], ["C", 0.0, 0.6667, 0.5178], ["C", 0.0, 0.1667, 0.5178], ["Si", 0.1667, 0.5, 0.4774], ["Si", 0.3333, 0.8333, 0.4774], ["Si", 0.1667, 1.0, 0.4774], ["Si", 0.3333, 0.3333, 0.4774], ["Si", 0.5, 0.6667, 0.4774], ["Si", 0.5, 0.1667, 0.4774], ["Si", 0.6667, 0.5, 0.4774], ["Si", 0.8333, 0.8333, 0.4774], ["Si", 0.6667, 1.0, 0.4774], ["Si", 0.8333, 0.3333, 0.4774], ["Si", 0.0, 0.6667, 0.4774], ["Si", 0.0, 0.1667, 0.4774], ["C", 0.1667, 0.6667, 0.4639], ["C", 0.3333, 0.0, 0.4639], ["C", 0.1667, 0.1667, 0.4639], ["C", 0.3333, 0.5, 0.4639], ["C", 0.5, 0.8333, 0.4639], ["C", 0.5, 0.3333, 0.4639], ["C", 0.6667, 0.6667, 0.4639], ["C", 0.8333, 0.0, 0.4639], ["C", 0.6667, 0.1667, 0.4639], ["C", 0.8333, 0.5, 0.4639], ["C", 0.0, 0.8333, 0.4639], ["C", 0.0, 0.3333, 0.4639], ["Si", 0.1667, 0.6667, 0.4237], ["Si", 0.3333, 0.0, 0.4237], ["Si", 0.1667, 0.1667, 0.4237], ["Si", 0.3333, 0.5, 0.4237], ["Si", 0.5, 0.8333, 0.4237], ["Si", 0.5, 0.3333, 0.4237], ["Si", 0.6667, 0.6667, 0.4237], ["Si", 0.8333, 0.0, 0.4237], ["Si", 0.6667, 0.1667, 0.4237], ["Si", 0.8333, 0.5, 0.4237], ["Si", 0.0, 0.8333, 0.4237], ["Si", 0.0, 0.3333, 0.4237], ["C", 1.0, 0.5, 0.4103], ["C", 0.1667, 0.8333, 0.4103], ["C", 0.0, 0.0, 0.4103], ["C", 0.1667, 0.3333, 0.4103], ["C", 0.3333, 0.6667, 0.4103], ["C", 0.3333, 0.1667, 0.4103], ["C", 0.5, 0.5, 0.4103], ["C", 0.6667, 0.8333, 0.4103], ["C", 0.5, 1.0, 0.4103], ["C", 0.6667, 0.3333, 0.4103], ["C", 0.8333, 0.6667, 0.4103], ["C", 0.8333, 0.1667, 0.4103], ["Si", 1.0, 0.5, 0.3699], ["Si", 0.1667, 0.8333, 0.3699], ["Si", 0.0, 0.0, 0.3699], ["Si", 0.1667, 0.3333, 0.3699], ["Si", 0.3333, 0.6667, 0.3699], ["Si", 0.3333, 0.1667, 0.3699], ["Si", 0.5, 0.5, 0.3699], ["Si", 0.6667, 0.8333, 0.3699], ["Si", 0.5, 1.0, 0.3699], ["Si", 0.6667, 0.3333, 0.3699], ["Si", 0.8333, 0.6667, 0.3699], ["Si", 0.8333, 0.1667, 0.3699], ["C", 0.1667, 0.6667, 0.3565], ["C", 0.3333, 0.0, 0.3565], ["C", 0.1667, 0.1667, 0.3565], ["C", 0.3333, 0.5, 0.3565], ["C", 0.5, 0.8333, 0.3565], ["C", 0.5, 0.3333, 0.3565], ["C", 0.6667, 0.6667, 0.3565], ["C", 0.8333, 0.0, 0.3565], ["C", 0.6667, 0.1667, 0.3565], ["C", 0.8333, 0.5, 0.3565], ["C", 0.0, 0.8333, 0.3565], ["C", 0.0, 0.3333, 0.3565], ["H", 0.1667, 0.6667, 0.3336], ["H", 0.3333, 0.0, 0.3336], ["H", 0.1667, 0.1667, 0.3336], ["H", 0.3333, 0.5, 0.3336], ["H", 0.5, 0.8333, 0.3336], ["H", 0.5, 0.3333, 0.3336], ["H", 0.6667, 0.6667, 0.3336], ["H", 0.8333, 0.0, 0.3336], ["H", 0.6667, 0.1667, 0.3336], ["H", 0.8333, 0.5, 0.3336], ["H", 0.0, 0.8333, 0.3336], ["H", 0.0, 0.3333, 0.3336], ["Si", 0.0034, 0.5012, 0.9988], ["Si", 0.169, 0.838, 0.9998], ["Si", 0.9995, 0.0019, 0.0014], ["Si", 0.1697, 0.3326, 0.999], ["Si", 0.3389, 0.673, 0.9997], ["Si", 0.3357, 0.1694, 0.0008], ["Si", 0.4984, 0.5033, 0.9982], ["Si", 0.6697, 0.8376, 0.0006], ["Si", 0.5026, 0.0044, 0.0001], ["Si", 0.6703, 0.3353, 0.9982], ["Si", 0.8354, 0.6668, 0.0004], ["Si", 0.8319, 0.1653, 0.0017], ["C", 0.17, 0.6708, 0.0122], ["C", 0.3341, 0.0023, 0.0135], ["C", 0.1681, 0.1676, 0.0138], ["C", 0.3337, 0.5029, 0.0127], ["C", 0.5026, 0.8368, 0.0138], ["C", 0.5027, 0.3381, 0.0121], ["C", 0.667, 0.6669, 0.0123], ["C", 0.8347, 0.0012, 0.0149], ["C", 0.6675, 0.1695, 0.014], ["C", 0.8362, 0.5017, 0.0131], ["C", 0.0015, 0.8348, 0.0136], ["C", 0.0028, 0.3337, 0.0129], ["Si", 0.1672, 0.6674, 0.0532], ["Si", 0.3333, 0.0002, 0.0537], ["Si", 0.1668, 0.167, 0.0539], ["Si", 0.3333, 0.5005, 0.0533], ["Si", 0.5004, 0.8339, 0.0537], ["Si", 0.5008, 0.3347, 0.053], ["Si", 0.6663, 0.6661, 0.0533], ["Si", 0.8334, 0.0002, 0.0544], ["Si", 0.6667, 0.1674, 0.0537], ["Si", 0.8337, 0.4999, 0.0533], ["Si", 0.0004, 0.8334, 0.0538], ["Si", 0.0008, 0.3336, 0.0533], ["C", 0.1667, 0.5, 0.0671], ["C", 0.3333, 0.8333, 0.0671], ["C", 0.1667, 1.0, 0.0671], ["C", 0.3333, 0.3333, 0.0671], ["C", 0.5, 0.6667, 0.0671], ["C", 0.5, 0.1667, 0.0671], ["C", 0.6667, 0.5, 0.0671], ["C", 0.8333, 0.8333, 0.0671], ["C", 0.6667, 1.0, 0.0671], ["C", 0.8333, 0.3333, 0.0671], ["C", 0.0, 0.6667, 0.0671], ["C", 0.0, 0.1667, 0.0671], ["Si", 0.1667, 0.5, 0.1075], ["Si", 0.3333, 0.8333, 0.1075], ["Si", 0.1667, 1.0, 0.1075], ["Si", 0.3333, 0.3333, 0.1075], ["Si", 0.5, 0.6667, 0.1075], ["Si", 0.5, 0.1667, 0.1075], ["Si", 0.6667, 0.5, 0.1075], ["Si", 0.8333, 0.8333, 0.1075], ["Si", 0.6667, 1.0, 0.1075], ["Si", 0.8333, 0.3333, 0.1075], ["Si", 0.0, 0.6667, 0.1075], ["Si", 0.0, 0.1667, 0.1075], ["C", 0.1667, 0.6667, 0.1209], ["C", 0.3333, 0.0, 0.1209], ["C", 0.1667, 0.1667, 0.1209], ["C", 0.3333, 0.5, 0.1209], ["C", 0.5, 0.8333, 0.1209], ["C", 0.5, 0.3333, 0.1209], ["C", 0.6667, 0.6667, 0.1209], ["C", 0.8333, 0.0, 0.1209], ["C", 0.6667, 0.1667, 0.1209], ["C", 0.8333, 0.5, 0.1209], ["C", 0.0, 0.8333, 0.1209], ["C", 0.0, 0.3333, 0.1209], ["Si", 0.1667, 0.6667, 0.1612], ["Si", 0.3333, 0.0, 0.1612], ["Si", 0.1667, 0.1667, 0.1612], ["Si", 0.3333, 0.5, 0.1612], ["Si", 0.5, 0.8333, 0.1612], ["Si", 0.5, 0.3333, 0.1612], ["Si", 0.6667, 0.6667, 0.1612], ["Si", 0.8333, 0.0, 0.1612], ["Si", 0.6667, 0.1667, 0.1612], ["Si", 0.8333, 0.5, 0.1612], ["Si", 0.0, 0.8333, 0.1612], ["Si", 0.0, 0.3333, 0.1612], ["C", 1.0, 0.5, 0.1745], ["C", 0.1667, 0.8333, 0.1745], ["C", 0.0, 0.0, 0.1745], ["C", 0.1667, 0.3333, 0.1745], ["C", 0.3333, 0.6667, 0.1745], ["C", 0.3333, 0.1667, 0.1745], ["C", 0.5, 0.5, 0.1745], ["C", 0.6667, 0.8333, 0.1745], ["C", 0.5, 1.0, 0.1745], ["C", 0.6667, 0.3333, 0.1745], ["C", 0.8333, 0.6667, 0.1745], ["C", 0.8333, 0.1667, 0.1745], ["Si", 1.0, 0.5, 0.215], ["Si", 0.1667, 0.8333, 0.215], ["Si", 0.0, 0.0, 0.215], ["Si", 0.1667, 0.3333, 0.215], ["Si", 0.3333, 0.6667, 0.215], ["Si", 0.3333, 0.1667, 0.215], ["Si", 0.5, 0.5, 0.215], ["Si", 0.6667, 0.8333, 0.215], ["Si", 0.5, 1.0, 0.215], ["Si", 0.6667, 0.3333, 0.215], ["Si", 0.8333, 0.6667, 0.215], ["Si", 0.8333, 0.1667, 0.215], ["C", 0.1667, 0.6667, 0.2284], ["C", 0.3333, 0.0, 0.2284], ["C", 0.1667, 0.1667, 0.2284], ["C", 0.3333, 0.5, 0.2284], ["C", 0.5, 0.8333, 0.2284], ["C", 0.5, 0.3333, 0.2284], ["C", 0.6667, 0.6667, 0.2284], ["C", 0.8333, 0.0, 0.2284], ["C", 0.6667, 0.1667, 0.2284], ["C", 0.8333, 0.5, 0.2284], ["C", 0.0, 0.8333, 0.2284], ["C", 0.0, 0.3333, 0.2284], ["H", 0.1667, 0.6667, 0.2512], ["H", 0.3333, 0.0, 0.2512], ["H", 0.1667, 0.1667, 0.2512], ["H", 0.3333, 0.5, 0.2512], ["H", 0.5, 0.8333, 0.2512], ["H", 0.5, 0.3333, 0.2512], ["H", 0.6667, 0.6667, 0.2512], ["H", 0.8333, 0.0, 0.2512], ["H", 0.6667, 0.1667, 0.2512], ["H", 0.8333, 0.5, 0.2512], ["H", 0.0, 0.8333, 0.2512], ["H", 0.0, 0.3333, 0.2512], ["O", 0.2508, 0.4018, 0.9132], ["O", 0.1441, 0.0382, 0.9207], ["Nb", 0.1508, 0.169, 0.6484], ["O", 0.2232, 0.8066, 0.7526], ["Nb", 0.1879, 0.6424, 0.6482], ["O", 0.3837, 0.9317, 0.885], ["O", 0.6826, 0.3362, 0.9642], ["O", 0.5479, 0.2302, 0.6672], ["O", 0.0316, 0.3912, 0.7309], ["O", 0.2136, 0.7937, 0.8085], ["O", 0.6428, 0.3498, 0.8233], ["Nb", 0.2176, 0.1691, 0.7949], ["O", 0.746, 0.9473, 0.7533], ["O", 0.6653, 0.8468, 0.8231], ["Nb", 0.1206, 0.5335, 0.8837], ["O", 0.2565, 0.6473, 0.9134], ["O", 0.1669, 0.8133, 0.6207], ["O", 0.4246, 0.3256, 0.7774], ["O", 0.6485, 0.3327, 0.6208], ["Nb", 0.2913, 0.8718, 0.8508], ["O", 0.9914, 0.9968, 0.9662], ["O", 0.1499, 0.302, 0.6199], ["Er", 0.8279, 0.2946, 0.7606], ["O", 0.132, 0.6759, 0.8601], ["O", 0.015, 0.0655, 0.808], ["O", 0.5101, 0.4957, 0.6186], ["Nb", 0.0069, 0.8197, 0.6495], ["O", 0.4015, 0.2854, 0.9082], ["O", 0.7347, 0.4371, 0.7639], ["Nb", 0.6509, 0.1752, 0.822], ["O", 0.0736, 0.7082, 0.6691], ["Er", 0.6146, 0.8712, 0.8716], ["Nb", 0.4764, 0.6764, 0.817], ["Er", 0.8145, 0.8666, 0.7888], ["O", 0.1494, 0.2693, 0.7682], ["O", 0.859, 0.9375, 0.8642], ["Nb", 0.0829, 0.7084, 0.7796], ["O", 0.7097, 0.1064, 0.8545], ["Nb", 0.7863, 0.0014, 0.936], ["O", 0.0165, 0.1734, 0.6767], ["Nb", 0.3853, 0.5713, 0.934], ["O", 0.3356, 0.5383, 0.7362], ["Nb", 0.5079, 0.3676, 0.6486], ["O", 0.1458, 0.9295, 0.8562], ["O", 0.4454, 0.0205, 0.8252], ["Er", 0.6589, 0.7842, 0.661], ["O", 0.5958, 0.1352, 0.7811], ["O", 0.5165, 0.0229, 0.6211], ["O", 0.3192, 0.3167, 0.6683], ["O", 0.0325, 0.5129, 0.6211], ["Nb", 0.9923, 0.8354, 0.9423], ["Er", 0.3291, 0.3641, 0.8691], ["O", 0.4593, 0.8219, 0.7876], ["O", 0.2682, 0.0373, 0.7828], ["Nb", 0.2594, 0.2288, 0.9347], ["O", 0.8417, 0.235, 0.8074], ["O", 0.3025, 0.5385, 0.7958], ["O", 0.2975, 0.2457, 0.829], ["O", 0.4928, 0.0038, 0.966], ["O", 0.3552, 0.6881, 0.9641], ["O", 0.8079, 0.1731, 0.621], ["Nb", 0.6575, 0.1487, 0.6485], ["O", 0.822, 0.1519, 0.9669], ["O", 0.1134, 0.1532, 0.8748], ["O", 0.1868, 0.3243, 0.9643], ["O", 0.1539, 0.009, 0.664], ["O", 0.5182, 0.6659, 0.9073], ["Nb", 0.9633, 0.3038, 0.6921], ["O", 0.7961, 0.1702, 0.72], ["O", 0.3343, 0.1741, 0.9655], ["O", 0.8539, 0.6817, 0.9649], ["O", 0.0373, 0.5102, 0.7775], ["Er", 0.9485, 0.1685, 0.8445], ["O", 0.363, 0.708, 0.6689], ["O", 0.6229, 0.6252, 0.7921], ["O", 0.4075, 0.7605, 0.846], ["Er", 0.8485, 0.3372, 0.9378], ["O", 0.6673, 0.8408, 0.619], ["Er", 0.3681, 0.8775, 0.9322], ["O", 0.8304, 0.3154, 0.6704], ["O", 0.8601, 0.6927, 0.6209], ["O", 0.5676, 0.535, 0.6718], ["O", 0.1632, 0.8467, 0.9635], ["O", 0.0067, 0.4957, 0.9646], ["Nb", 0.6066, 0.4404, 0.7893], ["O", 0.9393, 0.4505, 0.897], ["O", 0.4904, 0.9669, 0.7376], ["O", 0.4818, 0.5587, 0.8453], ["Nb", 0.025, 0.9572, 0.8823], ["O", 0.3378, 0.199, 0.6216], ["O", 0.8646, 0.8892, 0.9183], ["Nb", 0.6461, 0.9595, 0.7216], ["O", 0.3216, 0.6645, 0.6178], ["O", 0.0189, 0.7807, 0.9069], ["Er", 0.3694, 0.5371, 0.6911], ["O", 0.8957, 0.1706, 0.9159], ["O", 0.9383, 0.7539, 0.7821], ["Nb", 0.192, 0.4578, 0.7618], ["O", 0.6814, 0.8527, 0.9663], ["O", 0.0202, 0.0012, 0.6202], ["O", 0.1308, 0.3977, 0.8589], ["O", 0.8693, 0.8197, 0.6723], ["O", 0.5845, 0.7764, 0.7065], ["O", 0.6141, 0.9489, 0.9165], ["Nb", 0.4035, 0.9463, 0.776], ["O", 0.4807, 0.513, 0.9627], ["O", 0.6568, 0.0118, 0.6745], ["O", 0.1336, 0.4701, 0.6755]]}, "structure_after_r2scan": {"lattice_angstrom": [[9.228, 5.328, 0.0], [-9.228, 5.328, 0.0], [0.0, 0.0, 46.854]], "sites_fractional": [["Si", 0.0035, 0.4998, 0.586], ["Si", 0.1669, 0.8289, 0.5854], ["Si", 0.0011, 0.9991, 0.5844], ["Si", 0.1622, 0.3281, 0.5849], ["Si", 0.3311, 0.6661, 0.5834], ["Si", 0.3335, 0.1714, 0.5857], ["Si", 0.5014, 0.5, 0.5836], ["Si", 0.6655, 0.8336, 0.5851], ["Si", 0.4998, 0.0014, 0.5852], ["Si", 0.6637, 0.3344, 0.5854], ["Si", 0.8364, 0.6703, 0.5857], ["Si", 0.8278, 0.1671, 0.5861], ["C", 0.1652, 0.6654, 0.5705], ["C", 0.3321, 0.0011, 0.5733], ["C", 0.1665, 0.1655, 0.5711], ["C", 0.3315, 0.4976, 0.572], ["C", 0.499, 0.8344, 0.5715], ["C", 0.4993, 0.333, 0.5708], ["C", 0.6684, 0.6678, 0.5716], ["C", 0.834, 0.002, 0.5725], ["C", 0.6645, 0.168, 0.5715], ["C", 0.8344, 0.5006, 0.5733], ["C", 0.0022, 0.8337, 0.5715], ["C", 0.9973, 0.3314, 0.5723], ["Si", 0.1658, 0.6663, 0.5309], ["Si", 0.3329, 0.0003, 0.5319], ["Si", 0.1668, 0.1663, 0.5311], ["Si", 0.3327, 0.4991, 0.5313], ["Si", 0.4999, 0.8339, 0.5313], ["Si", 0.4997, 0.3327, 0.531], ["Si", 0.6674, 0.6669, 0.5314], ["Si", 0.8336, 0.0008, 0.5317], ["Si", 0.6663, 0.1669, 0.5314], ["Si", 0.8336, 0.5, 0.532], ["Si", 0.0005, 0.8332, 0.5313], ["Si", 0.9992, 0.3328, 0.5316], ["C", 0.1667, 0.5, 0.5178], ["C", 0.3333, 0.8333, 0.5178], ["C", 0.1667, 1.0, 0.5178], ["C", 0.3333, 0.3333, 0.5178], ["C", 0.5, 0.6667, 0.5178], ["C", 0.5, 0.1667, 0.5178], ["C", 0.6667, 0.5, 0.5178], ["C", 0.8333, 0.8333, 0.5178], ["C", 0.6667, 1.0, 0.5178], ["C", 0.8333, 0.3333, 0.5178], ["C", 0.0, 0.6667, 0.5178], ["C", 0.0, 0.1667, 0.5178], ["Si", 0.1667, 0.5, 0.4774], ["Si", 0.3333, 0.8333, 0.4774], ["Si", 0.1667, 1.0, 0.4774], ["Si", 0.3333, 0.3333, 0.4774], ["Si", 0.5, 0.6667, 0.4774], ["Si", 0.5, 0.1667, 0.4774], ["Si", 0.6667, 0.5, 0.4774], ["Si", 0.8333, 0.8333, 0.4774], ["Si", 0.6667, 1.0, 0.4774], ["Si", 0.8333, 0.3333, 0.4774], ["Si", 0.0, 0.6667, 0.4774], ["Si", 0.0, 0.1667, 0.4774], ["C", 0.1667, 0.6667, 0.4639], ["C", 0.3333, 0.0, 0.4639], ["C", 0.1667, 0.1667, 0.4639], ["C", 0.3333, 0.5, 0.4639], ["C", 0.5, 0.8333, 0.4639], ["C", 0.5, 0.3333, 0.4639], ["C", 0.6667, 0.6667, 0.4639], ["C", 0.8333, 0.0, 0.4639], ["C", 0.6667, 0.1667, 0.4639], ["C", 0.8333, 0.5, 0.4639], ["C", 0.0, 0.8333, 0.4639], ["C", 0.0, 0.3333, 0.4639], ["Si", 0.1667, 0.6667, 0.4237], ["Si", 0.3333, 0.0, 0.4237], ["Si", 0.1667, 0.1667, 0.4237], ["Si", 0.3333, 0.5, 0.4237], ["Si", 0.5, 0.8333, 0.4237], ["Si", 0.5, 0.3333, 0.4237], ["Si", 0.6667, 0.6667, 0.4237], ["Si", 0.8333, 0.0, 0.4237], ["Si", 0.6667, 0.1667, 0.4237], ["Si", 0.8333, 0.5, 0.4237], ["Si", 0.0, 0.8333, 0.4237], ["Si", 0.0, 0.3333, 0.4237], ["C", 1.0, 0.5, 0.4103], ["C", 0.1667, 0.8333, 0.4103], ["C", 0.0, 0.0, 0.4103], ["C", 0.1667, 0.3333, 0.4103], ["C", 0.3333, 0.6667, 0.4103], ["C", 0.3333, 0.1667, 0.4103], ["C", 0.5, 0.5, 0.4103], ["C", 0.6667, 0.8333, 0.4103], ["C", 0.5, 1.0, 0.4103], ["C", 0.6667, 0.3333, 0.4103], ["C", 0.8333, 0.6667, 0.4103], ["C", 0.8333, 0.1667, 0.4103], ["Si", 1.0, 0.5, 0.3699], ["Si", 0.1667, 0.8333, 0.3699], ["Si", 0.0, 0.0, 0.3699], ["Si", 0.1667, 0.3333, 0.3699], ["Si", 0.3333, 0.6667, 0.3699], ["Si", 0.3333, 0.1667, 0.3699], ["Si", 0.5, 0.5, 0.3699], ["Si", 0.6667, 0.8333, 0.3699], ["Si", 0.5, 1.0, 0.3699], ["Si", 0.6667, 0.3333, 0.3699], ["Si", 0.8333, 0.6667, 0.3699], ["Si", 0.8333, 0.1667, 0.3699], ["C", 0.1667, 0.6667, 0.3565], ["C", 0.3333, 0.0, 0.3565], ["C", 0.1667, 0.1667, 0.3565], ["C", 0.3333, 0.5, 0.3565], ["C", 0.5, 0.8333, 0.3565], ["C", 0.5, 0.3333, 0.3565], ["C", 0.6667, 0.6667, 0.3565], ["C", 0.8333, 0.0, 0.3565], ["C", 0.6667, 0.1667, 0.3565], ["C", 0.8333, 0.5, 0.3565], ["C", 0.0, 0.8333, 0.3565], ["C", 0.0, 0.3333, 0.3565], ["H", 0.1667, 0.6667, 0.3336], ["H", 0.3333, 0.0, 0.3336], ["H", 0.1667, 0.1667, 0.3336], ["H", 0.3333, 0.5, 0.3336], ["H", 0.5, 0.8333, 0.3336], ["H", 0.5, 0.3333, 0.3336], ["H", 0.6667, 0.6667, 0.3336], ["H", 0.8333, 0.0, 0.3336], ["H", 0.6667, 0.1667, 0.3336], ["H", 0.8333, 0.5, 0.3336], ["H", 0.0, 0.8333, 0.3336], ["H", 0.0, 0.3333, 0.3336], ["Si", 0.0006, 0.4978, 0.9986], ["Si", 0.167, 0.8339, 0.9996], ["Si", 0.0011, 0.0012, 0.0012], ["Si", 0.1672, 0.331, 0.9995], ["Si", 0.3375, 0.6695, 0.9992], ["Si", 0.3345, 0.1664, 0.0012], ["Si", 0.4959, 0.5008, 0.9979], ["Si", 0.6685, 0.8349, 0.0008], ["Si", 0.5012, 0.0008, 0.9994], ["Si", 0.6676, 0.333, 0.9984], ["Si", 0.8326, 0.6646, 0.0009], ["Si", 0.8301, 0.162, 0.0012], ["C", 0.1684, 0.6674, 0.0118], ["C", 0.3331, 0.9992, 0.0131], ["C", 0.168, 0.1668, 0.0138], ["C", 0.3317, 0.5004, 0.0127], ["C", 0.5012, 0.834, 0.0134], ["C", 0.5008, 0.3358, 0.012], ["C", 0.6648, 0.6644, 0.0124], ["C", 0.835, 0.9994, 0.0144], ["C", 0.6659, 0.1667, 0.0135], ["C", 0.8345, 0.4997, 0.013], ["C", 0.0005, 0.8331, 0.0134], ["C", 0.0003, 0.3309, 0.0127], ["Si", 0.167, 0.6668, 0.0531], ["Si", 0.3332, 0.9995, 0.0536], ["Si", 0.1667, 0.1668, 0.054], ["Si", 0.3329, 0.5001, 0.0533], ["Si", 0.5, 0.8334, 0.0536], ["Si", 0.5005, 0.3343, 0.0531], ["Si", 0.6656, 0.6655, 0.0534], ["Si", 0.8337, 1.0, 0.0542], ["Si", 0.6663, 0.1666, 0.0536], ["Si", 0.8334, 0.4995, 0.0533], ["Si", 0.0003, 0.8332, 0.0539], ["Si", 0.0002, 0.3329, 0.0534], ["C", 0.1667, 0.5, 0.0671], ["C", 0.3333, 0.8333, 0.0671], ["C", 0.1667, 1.0, 0.0671], ["C", 0.3333, 0.3333, 0.0671], ["C", 0.5, 0.6667, 0.0671], ["C", 0.5, 0.1667, 0.0671], ["C", 0.6667, 0.5, 0.0671], ["C", 0.8333, 0.8333, 0.0671], ["C", 0.6667, 1.0, 0.0671], ["C", 0.8333, 0.3333, 0.0671], ["C", 0.0, 0.6667, 0.0671], ["C", 0.0, 0.1667, 0.0671], ["Si", 0.1667, 0.5, 0.1075], ["Si", 0.3333, 0.8333, 0.1075], ["Si", 0.1667, 1.0, 0.1075], ["Si", 0.3333, 0.3333, 0.1075], ["Si", 0.5, 0.6667, 0.1075], ["Si", 0.5, 0.1667, 0.1075], ["Si", 0.6667, 0.5, 0.1075], ["Si", 0.8333, 0.8333, 0.1075], ["Si", 0.6667, 1.0, 0.1075], ["Si", 0.8333, 0.3333, 0.1075], ["Si", 0.0, 0.6667, 0.1075], ["Si", 0.0, 0.1667, 0.1075], ["C", 0.1667, 0.6667, 0.1209], ["C", 0.3333, 0.0, 0.1209], ["C", 0.1667, 0.1667, 0.1209], ["C", 0.3333, 0.5, 0.1209], ["C", 0.5, 0.8333, 0.1209], ["C", 0.5, 0.3333, 0.1209], ["C", 0.6667, 0.6667, 0.1209], ["C", 0.8333, 0.0, 0.1209], ["C", 0.6667, 0.1667, 0.1209], ["C", 0.8333, 0.5, 0.1209], ["C", 0.0, 0.8333, 0.1209], ["C", 0.0, 0.3333, 0.1209], ["Si", 0.1667, 0.6667, 0.1612], ["Si", 0.3333, 0.0, 0.1612], ["Si", 0.1667, 0.1667, 0.1612], ["Si", 0.3333, 0.5, 0.1612], ["Si", 0.5, 0.8333, 0.1612], ["Si", 0.5, 0.3333, 0.1612], ["Si", 0.6667, 0.6667, 0.1612], ["Si", 0.8333, 0.0, 0.1612], ["Si", 0.6667, 0.1667, 0.1612], ["Si", 0.8333, 0.5, 0.1612], ["Si", 0.0, 0.8333, 0.1612], ["Si", 0.0, 0.3333, 0.1612], ["C", 1.0, 0.5, 0.1745], ["C", 0.1667, 0.8333, 0.1745], ["C", 0.0, 0.0, 0.1745], ["C", 0.1667, 0.3333, 0.1745], ["C", 0.3333, 0.6667, 0.1745], ["C", 0.3333, 0.1667, 0.1745], ["C", 0.5, 0.5, 0.1745], ["C", 0.6667, 0.8333, 0.1745], ["C", 0.5, 1.0, 0.1745], ["C", 0.6667, 0.3333, 0.1745], ["C", 0.8333, 0.6667, 0.1745], ["C", 0.8333, 0.1667, 0.1745], ["Si", 1.0, 0.5, 0.215], ["Si", 0.1667, 0.8333, 0.215], ["Si", 0.0, 0.0, 0.215], ["Si", 0.1667, 0.3333, 0.215], ["Si", 0.3333, 0.6667, 0.215], ["Si", 0.3333, 0.1667, 0.215], ["Si", 0.5, 0.5, 0.215], ["Si", 0.6667, 0.8333, 0.215], ["Si", 0.5, 1.0, 0.215], ["Si", 0.6667, 0.3333, 0.215], ["Si", 0.8333, 0.6667, 0.215], ["Si", 0.8333, 0.1667, 0.215], ["C", 0.1667, 0.6667, 0.2284], ["C", 0.3333, 0.0, 0.2284], ["C", 0.1667, 0.1667, 0.2284], ["C", 0.3333, 0.5, 0.2284], ["C", 0.5, 0.8333, 0.2284], ["C", 0.5, 0.3333, 0.2284], ["C", 0.6667, 0.6667, 0.2284], ["C", 0.8333, 0.0, 0.2284], ["C", 0.6667, 0.1667, 0.2284], ["C", 0.8333, 0.5, 0.2284], ["C", 0.0, 0.8333, 0.2284], ["C", 0.0, 0.3333, 0.2284], ["H", 0.1667, 0.6667, 0.2512], ["H", 0.3333, 0.0, 0.2512], ["H", 0.1667, 0.1667, 0.2512], ["H", 0.3333, 0.5, 0.2512], ["H", 0.5, 0.8333, 0.2512], ["H", 0.5, 0.3333, 0.2512], ["H", 0.6667, 0.6667, 0.2512], ["H", 0.8333, 0.0, 0.2512], ["H", 0.6667, 0.1667, 0.2512], ["H", 0.8333, 0.5, 0.2512], ["H", 0.0, 0.8333, 0.2512], ["H", 0.0, 0.3333, 0.2512], ["O", 0.2079, 0.3931, 0.9103], ["O", 0.1399, 0.0178, 0.9189], ["Nb", 0.1461, 0.1646, 0.6478], ["O", 0.204, 0.772, 0.754], ["Nb", 0.1786, 0.6404, 0.647], ["O", 0.3608, 0.9176, 0.8859], ["O", 0.6755, 0.3324, 0.9642], ["O", 0.5391, 0.2201, 0.6663], ["O", 0.0141, 0.3674, 0.7318], ["O", 0.192, 0.7626, 0.8099], ["O", 0.6255, 0.32, 0.8238], ["Nb", 0.1929, 0.1358, 0.7956], ["O", 0.7229, 0.9101, 0.7532], ["O", 0.6496, 0.8112, 0.8228], ["Nb", 0.1095, 0.4988, 0.887], ["O", 0.2544, 0.6414, 0.9139], ["O", 0.1624, 0.808, 0.6207], ["O", 0.4041, 0.2924, 0.7786], ["O", 0.6452, 0.3293, 0.6207], ["Nb", 0.2747, 0.841, 0.852], ["O", 0.0103, 0.0052, 0.9655], ["O", 0.1457, 0.2983, 0.6197], ["Er", 0.8109, 0.2683, 0.7611], ["O", 0.1329, 0.6479, 0.8624], ["O", 0.9889, 0.0309, 0.8076], ["O", 0.5077, 0.4912, 0.6184], ["Nb", 0.0004, 0.8171, 0.6492], ["O", 0.3705, 0.2911, 0.9115], ["O", 0.7098, 0.4019, 0.7639], ["Nb", 0.633, 0.1444, 0.8221], ["O", 0.0591, 0.6991, 0.6686], ["Er", 0.6056, 0.8399, 0.8712], ["Nb", 0.4571, 0.6456, 0.8169], ["Er", 0.793, 0.831, 0.7882], ["O", 0.1307, 0.2404, 0.769], ["O", 0.8397, 0.9051, 0.8636], ["Nb", 0.0624, 0.6757, 0.7809], ["O", 0.6918, 0.0686, 0.8535], ["Nb", 0.7658, 0.9886, 0.935], ["O", 0.0049, 0.1602, 0.6752], ["Nb", 0.367, 0.5483, 0.9332], ["O", 0.3143, 0.4996, 0.7346], ["Nb", 0.5028, 0.3609, 0.6478], ["O", 0.1226, 0.8959, 0.8557], ["O", 0.4272, 0.9902, 0.8247], ["Er", 0.6523, 0.7738, 0.6604], ["O", 0.5806, 0.1056, 0.7816], ["O", 0.5093, 0.0159, 0.6206], ["O", 0.3131, 0.3137, 0.6678], ["O", 0.0268, 0.5062, 0.6209], ["Nb", 0.9874, 0.8272, 0.9427], ["Er", 0.2928, 0.335, 0.8694], ["O", 0.4422, 0.7954, 0.7883], ["O", 0.2465, 0.0055, 0.7834], ["Nb", 0.2292, 0.2019, 0.9377], ["O", 0.823, 0.2036, 0.8072], ["O", 0.2862, 0.5191, 0.7945], ["O", 0.2672, 0.2151, 0.8297], ["O", 0.4927, 0.9958, 0.9651], ["O", 0.3502, 0.6781, 0.9634], ["O", 0.802, 0.1686, 0.621], ["Nb", 0.6487, 0.1366, 0.6482], ["O", 0.8208, 0.1476, 0.9661], ["O", 0.0894, 0.1246, 0.8744], ["O", 0.1808, 0.3215, 0.9639], ["O", 0.1528, 0.0049, 0.6632], ["O", 0.4998, 0.6321, 0.906], ["Nb", 0.9563, 0.292, 0.6915], ["O", 0.7791, 0.1444, 0.721], ["O", 0.3271, 0.1633, 0.9656], ["O", 0.8465, 0.6791, 0.9652], ["O", 0.0159, 0.4781, 0.7781], ["Er", 0.9272, 0.1361, 0.8437], ["O", 0.3453, 0.6957, 0.6693], ["O", 0.5998, 0.593, 0.7917], ["O", 0.4023, 0.7414, 0.8468], ["Er", 0.8364, 0.3278, 0.9391], ["O", 0.6632, 0.8352, 0.6191], ["Er", 0.3615, 0.8613, 0.9326], ["O", 0.8198, 0.3031, 0.6715], ["O", 0.8568, 0.6908, 0.6206], ["O", 0.5612, 0.5297, 0.6712], ["O", 0.1597, 0.8375, 0.963], ["O", 0.9991, 0.4864, 0.9643], ["Nb", 0.5865, 0.4082, 0.79], ["O", 0.9305, 0.4387, 0.8992], ["O", 0.4726, 0.9399, 0.7388], ["O", 0.4496, 0.5185, 0.8442], ["Nb", 0.0073, 0.929, 0.8818], ["O", 0.3346, 0.1962, 0.6212], ["O", 0.8592, 0.8884, 0.9191], ["Nb", 0.6299, 0.9373, 0.722], ["O", 0.3167, 0.6611, 0.6179], ["O", 0.9942, 0.7583, 0.9074], ["Er", 0.3631, 0.5296, 0.6901], ["O", 0.8637, 0.1556, 0.9139], ["O", 0.9155, 0.7186, 0.7827], ["Nb", 0.1738, 0.428, 0.7609], ["O", 0.6816, 0.8488, 0.9664], ["O", 0.0183, 0.998, 0.6198], ["O", 0.1013, 0.3643, 0.8583], ["O", 0.8623, 0.8193, 0.6717], ["O", 0.5654, 0.7571, 0.7047], ["O", 0.5905, 0.9157, 0.915], ["Nb", 0.3841, 0.9175, 0.7772], ["O", 0.4733, 0.5061, 0.9627], ["O", 0.6462, 0.9975, 0.6736], ["O", 0.1208, 0.4559, 0.676]]}, "definitions": "The barrier for holes is the channel's valence edge less the insulator's, and that for electrons is the insulator's conduction edge less the channel's. By our own rule, the glass's valence edge passes over one filled level for every 20 anions, which in oxides usually puts it 0.2 to 0.7 eV under the highest, and with nitrogen can put it further. Its conduction edge passes over up to as many empty levels that are spread over fewer than ten atoms.", "run_times": ["r²SCAN and HSE06 on the channel's crystal in our DFT code (8 atoms): 8 s on 16 vCPUs (Intel Xeon).", "melt, quench and vibrations of the glass with PET-MAD, 6 runs (96 atoms): 1,705 to 2,179 s each on 4 vCPUs (AMD EPYC).", "r²SCAN relaxation of the glass in our DFT code, 6 runs (96 atoms): 264 to 790 s each on 16 vCPUs (AMD EPYC).", "levels of the glass in our DFT code, once with HSE06 and twice with dielectric-dependent PBE0, 6 runs (96 atoms): 231 to 431 s each on 16 vCPUs (AMD EPYC).", "melt and quench of the insulator on the channel with PET-MAD, 10 runs (276 atoms): 1,157 to 3,729 s each on 16 vCPUs (AMD EPYC).", "r²SCAN relaxation of the stack in our DFT code, 10 runs (372 atoms): 240 to 647 s each on 16 vCPUs (AMD EPYC, Intel Xeon)."]}